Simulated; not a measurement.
{"formula": "Ba4Pt3O9", "space_group": "P1", "property": "refractive index and optical absorption", "method": {"name": "r²SCAN by independent particles, moved to HSE06's gap, without excitons, local fields, phonons or spin–orbit coupling", "program": "dft", "known_error": "In our tests on 54 crystals with direct gaps over 1.2 eV, it missed the refractive index measured below the gap by 3% on average, while Abbe numbers were about a quarter too high, and absorption near the edge was often only half the measured."}, "notes": ["If p, d or f levels of Pt form a band edge, spin–orbit coupling mixes them, which can brighten a weak or forbidden transition, though not one that parity forbids, and can shrink the spread between polarisations.", "If this gap lies between the filled and the empty d levels of Pt, excitations within that shell can absorb light far below it.", "The onsets share the error of HSE06's gap. We have no test on such crystals, and in our tests on nine compounds of Pd, Pt or Ir without moments, none an oxide, fluoride or chloride, HSE06 missed the measured gap by 0.3 eV on average, either way.", "The remaining notes are on the crystal's structure and ground state.", "In our tests on compounds of Rh, Ir, Pd, Pt or Au with oxygen or a halogen, the gap in r²SCAN was typically 30 to 50% narrower than HSE06's, which may itself be too wide."], "caution": "Some of these results are doubtful; see the notes after them.", "structure": {"cell": {"a": 8.625, "b": 10.063, "c": 10.143, "alpha": 60.35, "beta": 89.81, "gamma": 89.71}, "sites": [["Ba", "1a", 0, 0, 0], ["Ba", "1a", -0.0002, 0.6528, 0.6919], ["Ba", "1a", 0.0015, 0.2883, 0.3358], ["Ba", "1a", 0.2513, 0.6898, 0.0032], ["Ba", "1a", 0.2509, 0.972, 0.3419], ["Ba", "1a", 0.2531, 0.3096, 0.6539], ["Ba", "1a", 0.499, 0.3356, 0.3128], ["Ba", "1a", 0.5014, 0.9915, 0.0178], ["Ba", "1a", 0.5033, 0.6278, 0.6704], ["Ba", "1a", 0.7485, 0.985, 0.3292], ["Ba", "1a", 0.7506, 0.6726, 0.0035], ["Ba", "1a", 0.7522, 0.3109, 0.6751], ["Pt", "1a", 0.0067, 0.5704, 0.4122], ["Pt", "1a", 0.1557, 0.9857, 0.6741], ["Pt", "1a", 0.2512, 0.3975, 0.9309], ["Pt", "1a", 0.3453, 0.6508, 0.3365], ["Pt", "1a", 0.4943, 0.9821, 0.5981], ["Pt", "1a", 0.5902, 0.3213, 0.0088], ["Pt", "1a", 0.6686, 0.6493, 0.3364], ["Pt", "1a", 0.8322, 0.9856, 0.6752], ["Pt", "1a", 0.9125, 0.3194, 0.0088], ["O", "1a", 0.024, 0.1413, 0.1772], ["O", "1a", 0.067, 0.3229, 0.8568], ["O", "1a", 0.0682, 0.4703, 0.0096], ["O", "1a", 0.1914, 0.5026, 0.3289], ["O", "1a", 0.1916, 0.6394, 0.4921], ["O", "1a", 0.2301, 0.8285, 0.1745], ["O", "1a", 0.273, 0.0022, 0.8353], ["O", "1a", 0.3062, 0.1297, 0.514], ["O", "1a", 0.3113, 0.8324, 0.6789], ["O", "1a", 0.4342, 0.4766, 0.0018], ["O", "1a", 0.4368, 0.3192, 0.8587], ["O", "1a", 0.4767, 0.1507, 0.1814], ["O", "1a", 0.5069, 0.4838, 0.49], ["O", "1a", 0.5072, 0.6569, 0.1834], ["O", "1a", 0.5066, 0.7899, 0.3508], ["O", "1a", 0.6772, 0.8333, 0.6824], ["O", "1a", 0.6797, 0.13, 0.5208], ["O", "1a", 0.7159, 0.9993, 0.8361], ["O", "1a", 0.7508, 0.1778, 0.0028], ["O", "1a", 0.751, 0.3268, 0.1526], ["O", "1a", 0.7525, 0.4779, 0.8524], ["O", "1a", 0.7829, 0.8218, 0.1731], ["O", "1a", 0.8207, 0.6393, 0.4908], ["O", "1a", 0.8248, 0.5025, 0.3305], ["O", "1a", 0.9932, 0.141, 0.6606], ["O", "1a", 0.995, 0.9699, 0.5251], ["O", "1a", 0.9949, 0.8399, 0.8276]], "relaxed_in": "r²SCAN", "starting_structure": "a calculated one from the Materials Project"}, "values": {"refractive_index_at_long_wavelengths": 2.19, "electronic_permittivity": 4.81, "refractive_index_at_589_nm": 2.26, "refractive_index_at_589_nm_by_polarisation": {"at 21° from b": 2.19, "at 50° from c": 2.21, "along a": 2.39}, "birefringence_at_long_wavelengths": 0.175, "birefringence_at_589_nm": 0.204, "abbe_number": 22, "onset_of_direct_absorption_at_1_per_μm_eV": 3.58, "onset_above_band_gap_eV": 0.25, "onset_of_direct_absorption_at_10_per_μm_eV": 4.05, "direct_absorption_at_589_nm_per_μm": 0, "efficiency_of_an_ideal_solar_cell_0.5_μm_thick_by_direct_absorption_percent": 1.0}, "ground_state": {"method": "r²SCAN", "program": "dft", "energy_above_hull_meV_per_atom": 0, "magnetic_order": "none"}, "notes_on_the_results": {"notes": ["Every transition is moved up by 1.30 eV, which makes the least direct gap 3.42 eV, as in HSE06. The band gap in HSE06 is 3.32 eV, and without phonons nothing is absorbed between the two.", "The transition across r²SCAN's least direct gap, at Γ, is forbidden or nearly so: its Kane energy 2|p|²/m is under 0.01 eV. The first transition at that point whose mean Kane energy is 1 eV or more lies 2.63 eV higher.", "Some polarisation reaches 1 per μm at 3.54 eV, and at 3.68 eV all of them do, a spread of 0.14 eV. The first polarisation lies at 18° from a and the last at 44° from b, 87° apart.", "Up to 10 eV, the mean ε₂, smoothed by 0.1 eV, has peaks of 2.3 at 5.0 eV, 7.9 at 6.6 eV and 5.3 at 8.1 eV.", "Spin–orbit coupling, which is left out, narrows the least direct gap by 0.11 eV, and may move the onsets by as much."]}, "run_times": {"this_property": ["HSE06 single point with band energies (48 atoms, 8 k-points, bands at 4 k-points): 89 s on 32 vCPUs (Intel Xeon).", "r²SCAN single point with independent-particle optics (48 atoms, 36 k-points, 483 bands, k·p interpolation between the k-points): 6.4 min on 16 vCPUs (Intel Xeon).", "r²SCAN single point with independent-particle optics (48 atoms, 36 k-points, 1 k-point for the optics, 176 empty bands): 3.0 min on 16 vCPUs (Intel Xeon).", "Together these used 3.3 vCPU-hours."]}}